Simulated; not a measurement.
{"reaction": "[Ru(HO₂)₂(H₂O)₄]²⁺ + e⁻ ⇌ [Ru(HO₂)₂(H₂O)₄]⁺", "what": "Reduction of Ru(IV) with 2 × peroxide, at a net charge of +2, to Ru(III), with no proton", "ligand": {"name": "peroxide", "as_a_neutral_molecule": "H₂O₂", "SMILES_without_its_movable_protons,_and_with_its_donors_numbered": "[O-:1][O-:2]"}, "about": "An equilibrium in water at 25 °C and infinite dilution, of the sort that decides what wet etches, cleans and polishes dissolve and keep in solution. A complex here has one central atom, and is given in its lowest form found, with whatever number of bound waters that has. Ions and ligands are crossed to fill series, so many of these species would really precipitate, polymerise or react further, or form too slowly to be seen, and none of that is considered.", "series": ["Reduction of M(IV) with 2 × peroxide, at a net charge of +2, to M(III), with no proton", "Reduction of Ru(IV) with 2 × L, at a net charge of +2, to Ru(III), with no proton", "Reduction of Ru(IV) with n × peroxide, at a net charge of +2, to Ru(III), with no proton", "Reduction of Ru(IV) with 2 × peroxide, at a net charge of q, to Ru(III), with no proton"], "method": {"solvent": "There are two models of the water, both inside a continuum. The fuller one gives each solute 12 explicit outer waters, beyond any that are bound to its centre. The other has no outer waters. The continuum has no hydrogen bonds, and hydrates small or highly charged ions too weakly, so without outer waters a reaction that neutralises charge is often too favourable by many powers of ten.", "structures": "The learned potential OrbMol-v2, with a cheap continuum and corrections from DFT, searched the number of bound waters, the donors, the protons' places, the shape and the conformation. The lowest forms were then relaxed in B3LYP-D4 by PySCF, in C-PCM water with SMD's radii, with def2-SVP on H to F, def2-TZVP on heavier atoms (less the main groups' f functions), and diffuse functions on N, chalcogens and halogens. They were ranked by their free energy in ωB97M-V, the main method, less 8 kJ/mol for each bound water, which is our estimate of its gain from outer waters. The lowest was given outer waters, as were any close second and any likely form with one or two more bound waters, which may last only among outer ones. The lowest of those was then taken, by that method and the potential's vibrations, or by DFT's own where those were in doubt. It's used in every method. The model with no outer waters uses the form from which that cluster was begun, which needn't be its own lowest. Except under its clusters, a species is described below as it is with no outer waters.", "outer_waters": "The learned potential searched about 250 arrangements of the outer waters on that form, and B3LYP-D4 relaxed the whole of the likeliest cluster in which the solute keeps its protons and ligands. Its vibrations are from one-sided differences of DFT's forces, less the potential's estimate of their anharmonic error. A solute X has the chemical potential of X(H₂O)₁₂, less that of (H₂O)₁₂ at a twelfth of the liquid's concentration. One minimum so stands for the liquid's many arrangements. Bound waters may come off as it relaxes, which leaves more than 12 outer ones, and those further ones are subtracted at water's own chemical potential. The solute's conformation isn't searched again among the waters, so it may keep an inner hydrogen bond that they would really open. A free ligand, or an ion with only water's ligands, usually has the mean of two or three independent searches. Any CCSD(T) value with outer waters is ωB97M-V's, plus what CCSD(T) changes in the reaction without them, in which each proton is for this counted as H₃O⁺ less H₂O. There is none if a species has another form among the waters.", "free_energies": "All methods share the terms for nuclear motion: a rigid rotor with B3LYP-D4's unscaled harmonic vibrations, from differences of its forces, with Grimme's free-rotor entropy for modes under about 100 cm⁻¹. Small imaginary wavenumbers, which waters' nearly free turns often give, count as real. The terms include the spin's multiplicity and the symmetry number, which for a complex and its clusters is that of its donors on the nearest ideal polyhedron, halved if it's chiral and its ligand isn't. A linear complex has the whole molecule's, if that is larger. Other forms, conformers and orbital degeneracy aren't counted. Solutes are at 1 mol/L, and water is the pure liquid.", "energies": "Final energies are single points by PySCF, in the def2-TZVPD basis with density fitting, in SMD's continuum of water at 25 °C, with SMD18's radii for Br and I and at least 2 Å for each metal. Elements past Kr have def2's scalar-relativistic core potentials, and there is no other relativity, no spin–orbit coupling and no counterpoise correction. The second continuum is C-PCM, with 1.2 times the van der Waals radii (1.32 Å for H, and at least 2.4 Å for metals) and no surface tensions. The values in a vacuum are on the same structures. There most ions with two or more negative charges don't bind their last electrons, which only the basis holds in. Open shells are unrestricted. Several fillings of the centre's open shell were tried where its levels lie close.", "water": "With outer waters, a water molecule's chemical potential is the step from (H₂O)₁₂ to (H₂O)₁₃, by the means of about 16 searches of each. Without them, it's that of one molecule in the continuum, at 55.34 mol/L.", "protons": "With outer waters, the proton's chemical potential is calculated, as the step from (H₂O)₁₂ to H⁺(H₂O)₁₂. Without them it isn't calculated: its hydration free energy is −1112.5 kJ/mol, which Tissandier and colleagues derived from measurements (as given by Kelly, Cramer and Truhlar, J. Phys. Chem. B 111, 408).", "electrons": "The electron is at the standard hydrogen electrode, with H₂ gas at 1 bar calculated in the same method.", "properties": "Charges, spins and Wiberg's bond orders are of ωB97M-V's orbitals in SMD, in intrinsic atomic orbitals that are built on the free atoms' Hartree–Fock orbitals. The frontier levels are that calculation's too, where the lowest empty one is often a diffuse state, and the dipole is about the centre of mass.", "tests": "Of 464 species that were searched again with twice the starts, 13 came out over 14 kJ/mol lower with outer waters, which is 2.5 powers of ten in a constant, and 13 as much higher. The largest fall was 25 kJ/mol. Of 925 searches of outer waters on ions that had several, 1 ended over 25 kJ/mol above their middle one, or the lower of two. Such a stray is left out, but wouldn't be noticed in a complex with a ligand, which nearly always has only one. In 189 reactions with no outer waters, ωB97M-V/def2-QZVPPD was 2.9 kJ/mol from the main method on average (4.2% of their free energies' mean size). In 189 reactions with no outer waters, ωB97M-V by Psi4 was 0.9 kJ/mol from the main method on average (1.3% of their free energies' mean size).", "runs": "The runs below include those on rival forms, whose warnings needn't apply to the forms that are used."}, "doubts": ["Some of these results are doubtful; see the notes after them."], "results": [{"model": "with 12 outer waters", "equation": "[Ru(HO₂)₂(H₂O)₄]²⁺ + e⁻ ⇌ [Ru(HO₂)₂(H₂O)₄]⁺", "known_error": "Against 76 potentials that were measured, or follow from measured constants, ωB97M-V's values with 12 outer waters were 0.20 V off on average (34% of their mean size), with a mean error of +0.12. The other methods' average misses were: PBE0-D3(BJ) 0.19, r²SCAN-D4 0.31, CCSD(T) 0.08 (on 12). Between like-charged cases that differ only in the ion or the ligand, the 104 changes were off by 35% of their measured mean size, and 96% of the 83 of 0.2 V or more had the right sign. Within one oxidation state, the 46 changes were off by 14% of their measured mean size, and 100% of the 35 of 0.2 V or more had the right sign. The check of ωB97M-V, whose marks were 0.3 V, 50% and 85%, was passed. For the 13 with this case's charges, the mean error was +0.08, with a standard deviation of 0.17. Too few have this ion or this ligand to give an error for those.", "scatter": "Independent searches of one solute's outer waters scatter by about 6 kJ/mol, which here is a standard deviation of about 0.08 in the value.", "standard potential against the hydrogen electrode, in V": {"ωB97M-V": 1.31, "PBE0-D3(BJ)": 0.99, "r²SCAN-D4": 0.62}, "agreement": "The 3 methods agree in sign, and span 0.69, or 53% of ωB97M-V's value. They share the structures and the model of the water, whose errors aren't in that spread."}, {"model": "with no outer waters", "equation": "[Ru(HO₂)₂(H₂O)₄]²⁺ + e⁻ ⇌ [Ru(HO₂)₂(H₂O)₄]⁺", "known_error": "Against 76 potentials that were measured, or follow from measured constants, ωB97M-V's values with no outer waters were 0.47 V off on average (83% of their mean size), with a mean error of +0.43. The other methods' average misses were: PBE0-D3(BJ) 0.36, r²SCAN-D4 0.27, LC-ωPBE-D3(BJ) 0.44, CCSD(T) 0.29 (on 12). Between like-charged cases that differ only in the ion or the ligand, the 104 changes were off by 29% of their measured mean size, and 99% of the 83 of 0.2 V or more had the right sign. Within one oxidation state, the 46 changes were off by 18% of their measured mean size, and 100% of the 35 of 0.2 V or more had the right sign. The check of ωB97M-V, whose marks were 0.3 V, 50% and 85%, was missed. For the 13 with this case's charges, the mean error was +0.54, with a standard deviation of 0.17. Too few have this ion or this ligand to give an error for those.", "standard potential against the hydrogen electrode, in V": {"ωB97M-V": 1.73, "PBE0-D3(BJ)": 1.27, "r²SCAN-D4": 1.0, "LC-ωPBE-D3(BJ)": 1.47}, "agreement": "The 4 methods agree in sign, and span 0.73, or 42% of ωB97M-V's value. They share the structures and the model of the water, whose errors aren't in that spread.", "in_another_continuum": {"ωB97M-V in C-PCM": 2.1}}], "free_energy's_parts_kJ_per_mol, with H₂ as the reductant": {"ωB97M-V energy in a vacuum": 341.9, "ωB97M-V SMD solvation": 622.1, "the protons' cited hydration": -1112.5, "B3LYP-D4 nuclear motion, with spin and symmetry": -18.2, "total with no outer waters": -166.7, "ωB97M-V change to the model with outer waters": 40.4, "total with 12 outer waters": -126.2}, "species": [{"species": "[Ru(HO₂)₂(H₂O)₄]²⁺", "spin": "triplet", "spins_tried": ["triplet", "singlet"], "ωB97M-V_⟨S²⟩": 2.008, "coordination_number": 6, "shape": "octahedral", "opposite_each_other": ["H₂O and H₂O", "H₂O and O of HO₂", "H₂O and O of HO₂"], "bonds_to_the_centre": [{"donor": "O of HO₂", "B3LYP-D4_lengths_Å": [1.892, 1.897], "ωB97M-V_bond_orders": [0.82, 0.83]}, {"donor": "H₂O", "B3LYP-D4_lengths_Å": [2.065, 2.075, 2.088, 2.102], "ωB97M-V_bond_orders": [0.36, 0.34, 0.32, 0.29]}], "ωB97M-V_charges_e": {"Ru": 1.48, "HO₂, on average": -0.18, "H₂O, on average": 0.22}, "ωB97M-V_spin_on_the_centre": 1.16, "the_ligands'_movable_protons_are_on": {"O": 2}, "most_positive_proton": {"on": "O", "ωB97M-V_charge_e": 0.454, "B3LYP-D4_bond_length_Å": 0.975}, "ωB97M-V_levels_eV": {"highest filled": -10.371, "lowest empty": -2.278}, "ωB97M-V_dipole_D": 16.43, "ωB97M-V_SMD_solvation_energy_kJ_per_mol": -1013.2, "B3LYP-D4_zero_point_energy_kJ_per_mol": 360.0, "symmetry_number": 2, "searched": {"relaxations by the learned potential": 352, "constitutions ranked by DFT": 38, "forms that DFT began to relax": 14}, "other_forms": [{"form": "[Ru(HO₂)₂(H₂O)₄]²⁺", "spin": "singlet", "shape": "octahedral", "donors": {"O of HO₂": 2, "H₂O": 4}, "the_ligands'_movable_protons_are_on": {"O": 2}, "free_energy_above_it_with_no_outer_waters_kJ_per_mol": {"ωB97M-V": -16.7, "PBE0-D3(BJ)": -13.3, "r²SCAN-D4": -25.9, "LC-ωPBE-D3(BJ)": -5.8}}], "B3LYP-D4_harmonic_wavenumbers_cm⁻¹": "62 78 111 122 130 147 151 162 174 175 188 203 221 231 280 298 348 360 388 408 436 460 486 510 539 583 599 628 672 744 769 822 869 888 936 1345 1447 1572 1592 1593 1607 3414 3601 3676 3691 3696 3708 3740 3764 3771 3787", "B3LYP-D4_atoms_Å": "Ru 0.000 0.000 0.000; O -2.274 1.626 0.306; O -1.754 0.538 -0.464; O -0.197 1.243 -2.566; O 0.653 0.726 -1.626; O -0.627 -0.837 1.807; O 1.964 -0.638 0.395; O -0.393 -1.801 -0.953; O 0.343 1.770 1.008; H -2.903 1.179 0.905; H -1.099 1.184 -2.159; H -0.215 -0.466 2.609; H -0.546 -1.806 1.872; H 2.221 -1.523 0.078; H 2.295 -0.551 1.306; H 0.101 -2.565 -0.602; H -1.334 -2.058 -0.960; H 0.790 1.681 1.870; H -0.520 2.205 1.171", "forms_compared_with_outer_waters": {"about": "Each is from its own search, and as DFT left it. Their free energies are by ωB97M-V and B3LYP-D4's vibrations, since the learned potential's were in doubt here.", "forms": [{"form": "[Ru(HO₂)₂(H₂O)₄]²⁺", "spin": "triplet", "shape": "octahedral", "donors": {"O of HO₂": 2, "H₂O": 4}, "the_ligands'_movable_protons_are_on": {"O": 2}, "free_energy_kJ_per_mol": 0}, {"form": "[Ru(HO₂)₂(H₂O)₄]²⁺", "spin": "singlet", "shape": "octahedral", "donors": {"O of HO₂": 2, "H₂O": 4}, "the_ligands'_movable_protons_are_on": {"O": 2}, "free_energy_kJ_per_mol": 7}]}, "its_clusters_with_outer_waters": [{"hydrogen_bonds_given_to_the_outer_waters": 9, "hydrogen_bonds_taken_from_them": 1, "ωB97M-V_charge_on_them_e": 0.86, "B3LYP-D4_bonds_to_the_centre_Å": {"O of HO₂": [1.903, 1.906], "H₂O": [2.025, 2.058, 2.082, 2.108]}, "ωB97M-V_chemical_potential_less_that_with_no_outer_waters_kJ_per_mol": -74.4}], "the_first_cluster's_B3LYP-D4_atoms_Å": "Ru 0.000 0.000 0.000; O -1.803 1.989 1.026; O -1.631 0.986 0.028; O -0.552 1.583 -2.321; O 0.178 0.492 -1.830; O -0.060 -0.674 1.969; O 1.770 -1.109 -0.278; O -1.117 -1.655 -0.498; O 1.049 1.631 0.582; H -2.144 1.451 1.796; H -1.243 1.729 -1.626; H 0.738 -0.444 2.544; H -0.122 -1.684 2.057; H 1.588 -2.081 -0.343; H 2.494 -0.996 0.404; H -0.588 -2.495 -0.494; H -1.923 -1.784 0.118; H 2.047 1.647 0.429; H 0.855 2.003 1.503; O -3.160 -1.928 1.069; H -3.021 -2.752 1.596; H -3.087 -1.200 1.723; O 0.725 -3.578 -0.182; H 0.888 -4.458 -0.551; H 0.558 -3.682 0.789; O 3.690 -0.708 1.505; H 4.379 -1.378 1.632; H 3.182 -0.643 2.357; O -2.969 -6.440 0.993; H -3.255 -6.216 0.093; H -2.158 -6.959 0.868; O 2.119 1.832 5.039; H 2.981 2.265 5.148; H 1.702 1.867 5.915; O 1.517 -2.966 4.664; H 2.290 -3.543 4.771; H 1.051 -3.012 5.514; O -0.037 -3.251 2.374; H -0.931 -3.643 2.534; H 0.471 -3.300 3.215; O -2.504 0.171 2.848; H -1.580 -0.165 2.815; H -2.721 0.303 3.783; O -2.577 -4.207 2.509; H -2.722 -5.032 1.978; H -3.038 -4.346 3.350; O 2.003 -0.470 3.559; H 2.077 0.289 4.182; H 1.887 -1.292 4.088; O 0.558 2.705 2.906; H 1.098 2.412 3.675; H -0.360 2.494 3.139; O 3.643 1.723 0.292; H 3.868 0.854 0.701; H 3.924 1.653 -0.633"}, {"species": "[Ru(HO₂)₂(H₂O)₄]⁺", "spin": "doublet", "spins_tried": ["doublet"], "ωB97M-V_⟨S²⟩": 0.753, "coordination_number": 6, "shape": "octahedral", "opposite_each_other": ["H₂O and H₂O", "H₂O and O of HO₂", "H₂O and O of HO₂"], "bonds_to_the_centre": [{"donor": "O of HO₂", "B3LYP-D4_lengths_Å": [1.913, 1.914], "ωB97M-V_bond_orders": [0.72, 0.72]}, {"donor": "H₂O", "B3LYP-D4_lengths_Å": [2.117, 2.121, 2.153, 2.155], "ωB97M-V_bond_orders": [0.31, 0.3, 0.25, 0.25]}], "ωB97M-V_charges_e": {"Ru": 1.29, "HO₂, on average": -0.47, "H₂O, on average": 0.17}, "ωB97M-V_spin_on_the_centre": 0.83, "the_ligands'_movable_protons_are_on": {"O": 2}, "most_positive_proton": {"on": "O", "ωB97M-V_charge_e": 0.442, "B3LYP-D4_bond_length_Å": 0.972}, "ωB97M-V_levels_eV": {"highest filled": -8.983, "lowest empty": -0.155}, "ωB97M-V_dipole_D": 12.8, "ωB97M-V_SMD_solvation_energy_kJ_per_mol": -391.0, "B3LYP-D4_zero_point_energy_kJ_per_mol": 357.1, "symmetry_number": 2, "searched": {"relaxations by the learned potential": 704, "constitutions ranked by DFT": 55, "forms that DFT began to relax": 21}, "B3LYP-D4_harmonic_wavenumbers_cm⁻¹": "55 77 107 129 142 143 156 166 171 195 199 215 237 247 266 328 336 346 356 361 390 408 434 480 495 556 592 688 693 708 715 796 799 826 829 1290 1291 1580 1580 1586 1588 3557 3568 3712 3714 3728 3732 3762 3765 3802 3807", "B3LYP-D4_atoms_Å": "Ru 0.000 0.000 0.000; O -0.531 -0.135 1.833; O 0.380 -0.927 2.657; O -0.992 -1.533 -0.574; O -2.371 -1.242 -0.960; O 1.280 1.660 0.490; O -1.650 1.280 -0.350; O 0.569 0.351 -2.049; O 1.635 -1.318 0.298; H 0.814 -0.244 3.201; H -2.878 -1.642 -0.230; H 2.016 1.453 1.090; H 0.832 2.432 0.876; H -1.978 1.734 0.445; H -2.359 0.657 -0.621; H 1.526 0.381 -2.219; H 0.200 1.158 -2.446; H 2.503 -0.924 0.104; H 1.617 -1.475 1.266", "its_clusters_with_outer_waters": [{"hydrogen_bonds_given_to_the_outer_waters": 8, "hydrogen_bonds_taken_from_them": 4, "ωB97M-V_charge_on_them_e": 0.45, "B3LYP-D4_bonds_to_the_centre_Å": {"O of HO₂": [1.935, 1.936], "H₂O": [2.108, 2.115, 2.122, 2.127]}, "ωB97M-V_chemical_potential_less_that_with_no_outer_waters_kJ_per_mol": -41.1}], "the_first_cluster's_B3LYP-D4_atoms_Å": "Ru 0.000 0.000 0.000; O -0.265 0.048 1.917; O 0.786 -0.599 2.692; O -1.108 -1.567 -0.260; O -2.544 -1.308 -0.246; O 1.267 1.686 0.163; O -1.735 1.208 -0.234; O 0.356 0.154 -2.072; O 1.716 -1.232 0.201; H 1.089 0.158 3.267; H -2.785 -1.629 0.674; H 2.228 1.476 0.344; H 0.975 2.328 0.861; H -1.942 1.822 0.525; H -2.420 0.497 -0.213; H 0.645 -0.679 -2.547; H -0.378 0.578 -2.582; H 1.984 -1.054 1.123; H 1.514 -2.208 0.214; O -2.479 0.422 3.315; H -1.602 0.253 2.873; H -2.293 0.460 4.265; O -2.268 2.732 1.900; H -3.010 3.356 1.880; H -2.510 2.013 2.536; O 1.186 -3.853 0.578; H 0.634 -3.715 1.388; H 1.952 -4.373 0.863; O -0.377 -3.709 -1.724; H 0.229 -4.040 -1.029; H -0.778 -2.928 -1.268; O 4.187 1.608 3.273; H 3.260 1.614 3.611; H 4.627 0.888 3.750; O 1.525 1.636 3.964; H 1.083 2.315 3.392; H 1.235 1.814 4.872; O -2.979 -2.156 2.255; H -2.962 -1.299 2.732; H -2.098 -2.552 2.447; O 1.115 -2.076 -3.290; H 2.056 -2.244 -3.130; H 0.631 -2.763 -2.758; O 3.838 1.145 0.610; H 3.968 0.199 0.444; H 4.008 1.264 1.580; O -0.360 -3.094 2.729; H 0.089 -2.234 2.901; H -0.267 -3.604 3.548; O 0.379 3.300 2.150; H 0.581 4.248 2.145; H -0.606 3.223 2.108; O -1.704 1.648 -2.999; H -1.915 1.697 -2.043; H -2.466 1.203 -3.402"}], "notes_on_the_results": {"doubts": ["[Ru(HO₂)₂(H₂O)₄]²⁺: Its HO₂ has a spin population of 0.7 in ωB97M-V, and so is largely a radical. The centre's oxidation state is only formal."]}, "run_times": ["a search by a learned potential (OrbMol-v2, with a cheap continuum), with single points and forces by B3LYP-D4 in C-PCM water in PySCF, 4 runs (19 to 22 atoms): 396 to 779 s each on 8 vCPUs (AMD EPYC, Intel Xeon).", "relaxation of the likeliest forms by B3LYP-D4 in C-PCM water, in PySCF, 5 runs (19 atoms): 405 to 1,897 s each on 8 vCPUs (AMD EPYC, Intel Xeon).", "a search by a learned potential (OrbMol-v2, with a cheap continuum), with single points by B3LYP-D4 in C-PCM water in PySCF, 3 runs (3 to 22 atoms): 18 to 434 s each on 8 vCPUs (AMD EPYC).", "relaxation of the likeliest forms by B3LYP-D4 in C-PCM water, in PySCF (3 atoms): 17 s on 4 vCPUs (AMD EPYC).", "vibrations by B3LYP-D4 in C-PCM water, in PySCF, 2 runs (2 to 3 atoms): 5 to 7 s each on 4 vCPUs (AMD EPYC).", "def2-TZVPD single points in PySCF, in four functionals in SMD water, and in ωB97M-V also in C-PCM and a vacuum, 18 runs (2 to 19 atoms): 5 to 1,296 s each on 4 vCPUs (AMD EPYC, Intel Xeon).", "vibrations by B3LYP-D4 in C-PCM water, in PySCF, 3 runs (19 atoms): 433 to 595 s each on 16 vCPUs (AMD EPYC).", "a search of outer waters by a learned potential (OrbMol-v2, with a cheap continuum), 3 runs (55 atoms): 911 to 1,415 s each on 32 vCPUs (AMD EPYC).", "relaxation with outer waters by B3LYP-D4 in C-PCM water, in PySCF, 3 runs (55 atoms): 957 to 1,467 s each on 16 vCPUs (AMD EPYC, Intel Xeon).", "def2-TZVPD single points in PySCF, in three functionals in SMD water, 3 runs (55 atoms): 1,162 to 1,551 s each on 32 vCPUs (AMD EPYC, Intel Xeon).", "vibrations with outer waters by B3LYP-D4 in C-PCM water, in PySCF, 8 runs (55 atoms): 2,187 to 3,096 s each on 32 vCPUs (AMD EPYC, Intel Xeon).", "relaxation by B3LYP-D4 in C-PCM water, in PySCF (2 atoms): 17 s on 4 vCPUs (AMD EPYC)."]}